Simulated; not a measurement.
{"formula": "MnIn2SnO6", "space_group": "R3", "property": "spontaneous polarisation and its reversal", "method": {"name": "r²SCAN+U (U = 1.7 eV on Mn), by the Berry phase along a path from a relaxed non-polar structure, at 0 K", "program": "The DFT code, with our own scripts for that structure, the path, the branch and the barrier", "known_error": "In our tests on 22 ferroelectric phases, the polarisation at 0 K was typically 28% from the one measured at finite temperature and usually too high, by half or more in all five with barriers under 5 meV per atom. At worst it was 6.6 times the measured one in SrBi₂Ta₂O₉ and 3.5 times in Sn₂P₂S₆, or 1.9 and 2.3 times other published values, which we took up only after seeing those misses. No measurement tests the barrier or the field."}, "notes": ["The polarisation is the change from the reference, a non-polar structure halfway to the reversed crystal, on the one branch that the Berry phase follows over 10 points of a path from there to the crystal, which are interpolated and not relaxed. It is the charge that this route carries, and one that moves other atoms, or turns whole molecules, can give another size or the opposite sign.", "The reference was relaxed with its symmetry held, and is given with its own axes, origin and order of sites.", "The shifts of the crystal's sites run from the reference to the crystal, and are measured from the mean of the O atoms.", "The ideal field comes from the path's steepest slope of the energy against the polarisation, with the whole crystal turning over at once. Real crystals switch at far lower fields, by moving the walls between domains, if they don't break down first.", "Of four far references that were found, DFT was given only the two that a learned potential, PET-OMat, chose after relaxing each itself. No value here is the potential's.", "References were sought only in the cell of the crystal's magnetic order. An antipolar order that needs a larger cell wasn't tried, and could lie far lower, even below the crystal.", "Where a cation has a lone pair, as Pb, Bi and Sn can, r²SCAN can greatly overstate the polar distortion, as it did in PbTiO₃ and Sn₂P₂S₆.", "The values leave out spin–orbit coupling.", "The remaining notes are on the crystal's structure and ground state.", "In our tests on oxides of divalent Mn or Ni, the gap in r²SCAN with a U was mostly too narrow, by up to 1.8 eV.", "r²SCAN+U can choose the wrong magnetic order, or give one to a crystal that really has none."], "caution": "Some of these results are doubtful; see the notes after them.", "values": {"spontaneous_polarisation_μC_per_cm2": 89.0, "switching_barrier_upper_bound_meV_per_atom": 147, "polar_well_depth_upper_bound_meV_per_atom": 64.2, "ideal_switching_field_upper_bound_MV_per_cm": 72.2, "its_components_along_the_axes_μC_per_cm2": {"c": -89.0}, "quanta_between_branches_μC_per_cm2": {"c": 187}, "shifts_along_the_polarisation_Å": {"Mn": 0.39, "In1": 1.48, "In2": 0.21, "Sn": 0.24, "O1": 0.12, "O2": -0.12}, "reference_band_gap_eV": 0.58, "reference_energy_above_the_crystal_meV_per_atom": 64.2, "reference_structure": {"space_group": "R-3", "cell": {"a": 5.502, "c": 14.632}, "sites": [["Mn", "3a", 0, 0, 0], ["In", "6c", 0, 0, 0.2917], ["Sn", "3b", 0, 0, 0.5], ["O", "18f", 0.0178, 0.3002, 0.5898]]}}, "structure": {"cell": {"a": 5.446, "c": 14.479}, "sites": [["Mn", "3a", 0, 0, 0], ["In", "3a", 0, 0, 0.2171], ["In", "3a", 0, 0, 0.7208], ["Sn", "3a", 0, 0, 0.5107], ["O", "9b", 0.0007, 0.7104, 0.6086], ["O", "9b", 0.0175, 0.3163, 0.1126]], "relaxed_in": "r²SCAN+U (U = 1.7 eV on Mn)", "starting_structure": "a calculated one from the Alexandria database"}, "ground_state": {"method": "r²SCAN+U", "program": "dft", "energy_above_hull_meV_per_atom": 17, "magnetic_order": "antiferromagnetic"}, "notes_on_the_results": {"notes": ["The path has a hump, 47% of the way from the crystal to the reference. It may be far smaller or absent on a better path, and another route could be easier. Without the hump, the barrier would be the reference's own height.", "The path has a gap at every point that was calculated.", "The search went on to far references, which take a large shear, or a shift of over 1.2 Å for some atom or 0.56 Å as a root mean square. Their paths' values are printed only for comparison, since a real crystal may well not switch by so long a route.", "A far one, in space group C2/m, lies 276 meV per atom above the crystal. Its unrelaxed path's barrier is 426 meV per atom, and it carries 98.1 μC/cm².", "A far one, in space group P-1, lies 276 meV per atom above the crystal. Its unrelaxed path's barrier is 514 meV per atom, and it carries 98.1 μC/cm²."]}, "run_times": {"this_property": ["r²SCAN+U relaxation, 5 runs (20 atoms, spin-polarised): from 17 s (80 k-points, 2 steps) to 64 s (72 k-points, 9 steps) on 16 vCPUs (Intel Xeon), summing to 3.6 min.", "r²SCAN+U single point, 3 runs (20 atoms, 150 k-points, spin-polarised): 25 to 43 s each on 16 vCPUs (Intel Xeon), summing to 1.7 min.", "r²SCAN+U single point with band energies, 8 runs (20 atoms, 150 k-points, spin-polarised): from 24 s (bands at 15 k-points) to 80 s (bands at 275 k-points) on 16 vCPUs (Intel Xeon), summing to 6.5 min.", "r²SCAN+U single point with Berry-phase polarisation, 32 runs (20 atoms, 100 k-points, spin-polarised): 9 to 54 s each on 16 vCPUs, summing to 16 min.", "The learned potential PET-OMat, screening of polarisation-switching paths (20 atoms, 4 paths): 29 s on 4 vCPUs (AMD EPYC).", "Together these used 7.4 vCPU-hours."]}}